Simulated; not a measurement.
{"formula": "NaLaCu2P2", "space_group": "P-3m1", "property": "orbital make-up of the electronic states", "method": {"name": "r²SCAN, with Löwdin's projections of the states", "program": "our DFT code", "known_error": "In our tests on 61 crystals, our DFT code and VASP agreed within 0.05 eV on a centre and 1 point on a share nine times in ten, but another choice of orbitals often changes a share by 10 to 60% of itself, and typically moves a centre by 0.1 eV, or by 0.3 for an early metal's d and 0.7 for a metal's p."}, "notes": ["Our DFT code projects the states on free atoms' orbitals, made orthogonal by Löwdin's method, and our own script averages over energy, so counts and shares are approximate.", "A shell's centre is the mean energy of the middle 80% of its filled states, over all its element's atoms, and its marks are the means around their 10% and 90% points. Its count includes its share of the bonds, so a formally empty shell has one too.", "Energies are from the Fermi level, and states are counted down to −12 eV, or −17 for La 5d and P 3p. A shell may have gaps between its marks, so its centre is a mean and needn't be a level. Weight in a distant band can pull a mark far out, and the centre too.", "Densities of states are of both spins, and are converged to about 5%, except beside narrow peaks and in dips. Those at the Fermi level are averaged over about 0.1 eV, so beside a steep edge they take in its tail.", "The rest of the states lies in shells that aren't named, such as most elements' outer s, or in no orbital, as between the atoms. Most metals' empty p shells aren't projected on, so their neighbours' counts and shares take in part of that weight.", "The d shell of La is wide enough to take in part of the neighbours' states, so its weight in the filled states and at the Fermi level can be too high.", "The f shell of La is empty in the free atom, so its count is mixed in from other states, and its weight in the filled states and at the Fermi level depends much on the projection."], "values": {"filled_shells": {"La 5d": {"electrons_per_atom": 2.1, "centre_eV": null, "lower_mark_eV": null, "upper_mark_eV": -1.0}, "La 4f": {"electrons_per_atom": 0.2, "centre_eV": -2.17, "lower_mark_eV": -5.5, "upper_mark_eV": -0.7}, "Cu 3d": {"electrons_per_atom": 9.7, "centre_eV": -3.21, "lower_mark_eV": -4.2, "upper_mark_eV": -2.0}, "P 3p": {"electrons_per_atom": 4.2, "centre_eV": -3.05, "lower_mark_eV": -5.1, "upper_mark_eV": -1.1}}, "states_at_the_fermi_level_per_eV_per_atom": 0.11, "mean_states_per_eV_per_atom_in_ranges_from_the_fermi_level": {"−1.5 to 0 eV": 0.39, "−0.3 to 0 eV": 0.086, "0 to 0.3 eV": 0.13, "0 to 1.5 eV": 0.22}, "shares_at_the_fermi_level_percent": {"La 5d": 34, "P 3p": 32, "Cu 3d": 16, "La 4f": 5, "the rest": 12}, "states_at_the_fermi_level_per_eV_per_atom_of_its_element": {"La 5d": 0.23, "La 4f": 0.033, "Cu 3d": 0.054, "P 3p": 0.11}}, "structure": {"cell": {"a": 4.057, "c": 8.028}, "sites": [["Na", "1a", 0, 0, 0], ["La", "1b", 0, 0, 0.5], ["Cu", "2d", "1/3", "2/3", 0.2388], ["P", "2d", "1/3", "2/3", 0.7426]], "relaxed_in": "r²SCAN", "starting_structure": "a calculated one, made by putting other elements into a structure from the Materials Project or the Crystallography Open Database and relaxing it with the learned potential PET-OMat"}, "ground_state": {"method": "r²SCAN", "program": "our DFT code", "energy_above_hull_meV_per_atom": 0, "magnetic_order": "none"}, "notes_on_the_results": {"notes": ["Part of La 5d lies far down, among the s bands, which pull its lower mark down to −9.2 eV, and can pull its centre too, which comes out at −3.40 eV, so neither is given as a value.", "Within 1.5 eV of the Fermi level the density of states, per eV and atom and averaged over about 0.1 eV, is highest (0.86) at the lower end of that range. Within 1.5 eV of the Fermi level it is lowest (0.075) at −0.25 eV."]}, "run_times": {"this_property": ["Our DFT code, r²SCAN single point with density of states (6 atoms, 500 k-points, 2,888-point k-mesh for the density of states): 15 s on 16 vCPUs (Intel Xeon)."]}}